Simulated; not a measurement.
{"formula": "Au3ZnSb2", "space_group": "I4/mmm", "property": "Mössbauer parameters", "of": {"nucleus": "121Sb"}, "method": {"name": "r²SCAN", "program": "dft", "known_error": "In our tests its isomer shifts missed 16 measured ones by 0.5 mm/s on average, and its quadrupole couplings missed 83 measured ones of various elements, three of them Sb's, by 10% in the median."}, "notes": ["The parameters are for atoms at rest. Velocities are for the γ ray of 37.13 keV. The coupling is eQVzz, for the ground level's tabulated quadrupole moment Q of −543 mb (Stone, IAEA, INDC(NDS)-0833, 2021).", "The isomer shift is against InSb, from the density at the nucleus by a straight line that is fitted to the measured shifts of 16 sites. In our tests that line put InSb itself at +0.47 mm/s, and not at zero. How well it ranks similar crystals hasn't been tested.", "Spin–orbit coupling is left out, which can move the gradients at and beside Au and Sb. In our tests it moved some heavy elements' by next to nothing, and Bi's in Bi₂Se₃ by over half."], "caution": "Some of these results are doubtful; see the notes after them.", "structure": {"cell": {"a": 3.975, "c": 16.618}, "sites": [["Au", "2a", 0, 0, 0], ["Au", "4e", 0, 0, 0.3412], ["Zn", "2b", 0, 0, 0.5], ["Sb", "4e", 0, 0, 0.1623]], "relaxed_in": "r²SCAN", "starting_structure": "a calculated one from the Alexandria database"}, "values": {"sites": {"Sb": {"isomer_shift_mm_per_s": -1.57, "quadrupole_coupling_mm_per_s": 1.69, "Vzz_1e21_V_per_m2": -3.86, "asymmetry": 0, "Vzz_axis": "along c (towards a neighbouring Au)"}}}, "ground_state": {"method": "r²SCAN", "program": "dft", "energy_above_hull_meV_per_atom": 111, "magnetic_order": "none"}, "notes_on_the_results": {"notes": ["At Sb, a coarser mesh of k-points changes the quadrupole coupling by 0.34 mm/s.", "By Löwdin's projections, Sb's valence shell holds 1.84 s and 3.51 p electrons, of which the p orbital along the axis of Vzz holds 1.20 electrons, and the two across it 1.15 each on average. These counts move charge from anions to cations, so they compare only between sites with like neighbours, and to about 0.03 electron. In our tests an imbalance of under 0.2 electron followed the gradient poorly. In a few test crystals an s electron was worth about −19 mm/s of shift, and a p electron +1."]}, "run_times": {"this_property": ["r²SCAN single point with electric field gradients (6 atoms, 3,087 k-points): 19 s on 16 vCPUs (Intel Xeon).", "r²SCAN single point with electric field gradients (6 atoms, 1,600 k-points): 46 s on 4 vCPUs (Intel Xeon).", "r²SCAN single point (6 atoms, 675 k-points): 30 s on 4 vCPUs (Intel Xeon).", "Together these used 10 vCPU-minutes."]}}